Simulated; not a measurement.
{"formula": "La3RuSn2", "space_group": "Pnma", "property": "Mössbauer parameters", "of": {"nucleus": "119Sn"}, "method": {"name": "r²SCAN", "program": "dft", "known_error": "In our tests its isomer shifts missed 27 measured ones by 0.12 mm/s on average, and its splittings were typically a quarter off, and too large for tin(II)."}, "notes": ["The parameters are for atoms at rest. Velocities are for the γ ray of 23.87 keV. The splitting has the sign of eQVzz, for the excited level's tabulated quadrupole moment Q of −132 mb (Stone, IAEA, INDC(NDS)-0833, 2021). A site's number counts its element's sites in the structure's order.", "The isomer shift is against CaSnO₃ or SnO₂, from the density at the nucleus by a straight line that is fitted to the measured shifts of 27 sites. How well it ranks similar crystals hasn't been tested.", "Spin–orbit coupling is left out, which can move the gradients at and beside Sn. In our tests it moved some heavy elements' by next to nothing, and Bi's in Bi₂Se₃ by over half."], "structure": {"cell": {"a": 13.079, "b": 4.372, "c": 12.686}, "sites": [["La", "4c", 0.0499, 0.25, 0.1311], ["La", "4c", 0.2411, 0.25, 0.7901], ["La", "4c", 0.3822, 0.25, 0.0403], ["Ru", "4c", 0.1395, 0.25, 0.3704], ["Sn", "4c", 0.3117, 0.25, 0.4952], ["Sn", "4c", 0.4942, 0.25, 0.8108]], "relaxed_in": "r²SCAN", "starting_structure": "a calculated one from the Alexandria database"}, "values": {"sites": {"Sn1": {"isomer_shift_mm_per_s": 1.89, "quadrupole_splitting_mm_per_s": 0.83, "Vzz_1e21_V_per_m2": -9.69, "asymmetry": 0.43, "Vzz_axis": "at 18° to its shortest bond (to Ru)"}, "Sn2": {"isomer_shift_mm_per_s": 1.92, "quadrupole_splitting_mm_per_s": 0.68, "Vzz_1e21_V_per_m2": -7.93, "asymmetry": 0.49, "Vzz_axis": "at 81° to its shortest bond (to Ru)"}}, "mean_isomer_shift_mm_per_s": 1.9}, "ground_state": {"method": "r²SCAN", "program": "dft", "energy_above_hull_meV_per_atom": 27, "magnetic_order": "none"}, "notes_on_the_results": {"notes": ["By Löwdin's projections, Sn1's valence shell holds 1.40 s and 3.12 p electrons, of which the p orbital along the axis of Vzz holds 1.06 electrons, and the two across it 1.03 each on average; Sn2's valence shell holds 1.36 s and 3.02 p electrons, of which the p orbital along the axis of Vzz holds 1.06 electrons, and the two across it 0.98 each on average. These counts move charge from anions to cations, so they compare only between sites with like neighbours, and to about 0.03 electron. In our tests an imbalance of under 0.2 electron followed the gradient poorly. In a few test crystals an s electron was worth about +3.6 mm/s of shift, and a p electron −0.4."]}, "run_times": {"this_property": ["r²SCAN single point with electric field gradients, 2 runs (24 atoms): 49 s (126 k-points) and 70 s (264 k-points) on 16 vCPUs (Intel Xeon).", "r²SCAN single point (24 atoms, 126 k-points): 81 s on 16 vCPUs (Intel Xeon).", "Together these used 53 vCPU-minutes."]}}